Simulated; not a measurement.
{"formula": "NiSn3(PO4)4", "space_group": "Pm", "property": "Mössbauer parameters", "of": {"nucleus": "119Sn"}, "method": {"name": "r²SCAN", "program": "dft", "known_error": "In our tests its isomer shifts missed 27 measured ones by 0.12 mm/s on average, and its splittings were typically a quarter off, and too large for tin(II)."}, "notes": ["The parameters are for atoms at rest. Velocities are for the γ ray of 23.87 keV. They are calculated without the U, on the structure and in the magnetic order that r²SCAN+U gave. The splitting has the sign of eQVzz, for the excited level's tabulated quadrupole moment Q of −132 mb (Stone, IAEA, INDC(NDS)-0833, 2021). A site's number counts its element's sites in the structure's order.", "The hyperfine field rests on the calculated magnetic order, leaves out its orbital and dipolar parts, and isn't given as a value. At Sb in Pd₂MnSb it was 15% too large (Phys. Rev. C 13, OSTI 7362589).", "The isomer shift is against CaSnO₃ or SnO₂, from the density at the nucleus by a straight line that is fitted to the measured shifts of 27 sites. How well it ranks similar crystals hasn't been tested.", "Spin–orbit coupling is left out, which can move the gradients at and beside Sn. In our tests it moved some heavy elements' by next to nothing, and Bi's in Bi₂Se₃ by over half.", "The gradients are those of the magnetic state, whose order, uneven filling of the orbitals or slight distortion can give a site a gradient or an asymmetry that the structure's symmetry forbids.", "Where the asymmetry is near 1, the signs and Vzz's axis say little.", "The remaining notes are on the crystal's structure and ground state.", "In our tests on oxides of divalent Mn or Ni, the gap in r²SCAN with a U was mostly too narrow, by up to 1.8 eV.", "r²SCAN+U can choose the wrong magnetic order, or give one to a crystal that really has none."], "structure": {"cell": {"a": 4.98, "b": 6.018, "c": 10.054, "beta": 90.4}, "sites": [["Ni", "1a", 0.0382, 0, -0.0023], ["Sn", "1a", 0.3761, 0, 0.5099], ["Sn", "1b", 0.5359, 0.5, 0.9456], ["Sn", "1b", 0.8743, 0.5, 0.4421], ["P", "1a", 0.5703, 0, 0.8184], ["P", "1a", 0.7839, 0, 0.314], ["P", "1b", 0.1046, 0.5, 0.1227], ["P", "1b", 0.3569, 0.5, 0.6535], ["O", "1a", 0.0597, 0, 0.3842], ["O", "1a", 0.2719, 0, 0.8379], ["O", "1a", 0.6378, 0, 0.6681], ["O", "1a", 0.8114, 0, 0.1665], ["O", "1b", 0.1645, 0.5, 0.268], ["O", "1b", 0.2603, 0.5, 0.7985], ["O", "1b", 0.6568, 0.5, 0.6505], ["O", "1b", 0.7986, 0.5, 0.0972], ["O", "2c", 0.2442, 0.3001, 0.0495], ["O", "2c", 0.2277, 0.2958, 0.5803], ["O", "2c", 0.6082, 0.1933, 0.3749], ["O", "2c", 0.717, 0.2008, 0.8887]], "relaxed_in": "r²SCAN+U (U = 2.4 eV on Ni)", "starting_structure": "a calculated one from the Materials Project"}, "values": {"sites": {"Sn1": {"isomer_shift_mm_per_s": -0.1, "quadrupole_splitting_mm_per_s": -0.63, "Vzz_1e21_V_per_m2": 7.58, "asymmetry": 0.02, "Vzz_axis": "at 66° to its shortest bond (to O)", "contact_hyperfine_field_T": null}, "Sn2": {"isomer_shift_mm_per_s": 0.0, "quadrupole_splitting_mm_per_s": -1.1, "Vzz_1e21_V_per_m2": 11.7, "asymmetry": 0.95, "Vzz_axis": "at 83° to its shortest bond (to O)", "contact_hyperfine_field_T": null}, "Sn3": {"isomer_shift_mm_per_s": 4.63, "quadrupole_splitting_mm_per_s": 0.71, "Vzz_1e21_V_per_m2": -8.39, "asymmetry": 0.37, "Vzz_axis": "towards a neighbouring O", "contact_hyperfine_field_T": null}}, "mean_isomer_shift_mm_per_s": 1.51}, "ground_state": {"method": "r²SCAN+U", "program": "dft", "energy_above_hull_meV_per_atom": 113, "magnetic_order": "antiferromagnetic"}, "notes_on_the_results": {"notes": ["At Sn1 the calculation gives a contact hyperfine field of size 0.4 T.", "At Sn2 the calculation gives a contact hyperfine field of zero.", "At Sn3 the calculation gives a contact hyperfine field of zero.", "By Löwdin's projections, Sn1's valence shell holds 0.78 s and 1.37 p electrons, of which the p orbital along the axis of Vzz holds 0.43 electrons, and the two across it 0.47 each on average; Sn2's valence shell holds 0.80 s and 1.35 p electrons, of which the p orbital along the axis of Vzz holds 0.42 electrons, and the two across it 0.47 each on average; Sn3's valence shell holds 1.91 s and 1.04 p electrons, of which the p orbital along the axis of Vzz holds 0.38 electrons, and the two across it 0.33 each on average. These counts move charge from anions to cations, so they compare only between sites with like neighbours, and to about 0.03 electron. In our tests an imbalance of under 0.2 electron followed the gradient poorly. In a few test crystals an s electron was worth about +3.6 mm/s of shift, and a p electron −0.4."]}, "run_times": {"this_property": ["r²SCAN single point, 2 runs (48 atoms, spin-polarised): 18 s (20 k-points) and 40 s (72 k-points) on 16 vCPUs (AMD EPYC).", "r²SCAN single point with electric field gradients (48 atoms, 72 k-points, spin-polarised): 90 s on 16 vCPUs (AMD EPYC).", "r²SCAN single point (48 atoms, 72 k-points, spin-polarised): 1.9 min on 16 vCPUs (AMD EPYC).", "Together these used 70 vCPU-minutes."]}}